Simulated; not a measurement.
{"formula": "LaMgAl11O19", "space_group": "P6_3mc", "property": "piezoelectric response", "method": {"name": "r²SCAN, from the Berry phases and stresses of strained cells, the Born charges and the vibrations at Γ, at 0 K", "program": "dft", "known_error": "In our tests of r²SCAN on three crystals like wurtzite, d₃₃ was 2 to 20% from the measured one, and a soft crystal's coefficients, or those whose electrons' and atoms' parts largely cancel, can be much further off."}, "notes": ["The coefficients are the independent ones of one domain, in Voigt's notation, with x along a and y in the plane of a and b. e is for a held strain, and d for a free crystal. Both change sign in the inverted crystal.", "The remaining notes are on the crystal's structure and ground state.", "The gap in r²SCAN is typically 20 to 30% too narrow, by our tests."], "caution": "Some of these results are doubtful; see the notes after them.", "structure": {"cell": {"a": 5.587, "c": 22.082}, "sites": [["La", "2b", "1/3", "2/3", 0.0005], ["Mg", "2b", "1/3", "2/3", 0.2759], ["Al", "2a", 0, 0, 0.252], ["Al", "2a", 0, 0, 0.4859], ["Al", "2b", "1/3", "2/3", 0.4374], ["Al", "2b", "1/3", "2/3", 0.5585], ["Al", "2b", "1/3", "2/3", 0.7233], ["Al", "6c", 0.1668, 0.8332, 0.8561], ["Al", "6c", 0.1685, 0.8315, 0.1411], ["O", "2a", 0, 0, 0.1037], ["O", "2a", 0, 0, 0.4026], ["O", "2b", "1/3", "2/3", 0.1871], ["O", "2b", "1/3", "2/3", 0.8051], ["O", "6c", 0.148, 0.852, 0.3054], ["O", "6c", 0.1566, 0.8434, 0.6983], ["O", "6c", 0.1805, 0.8195, 0.4981], ["O", "6c", 0.4935, 0.5065, 0.9002], ["O", "6c", 0.4963, 0.5037, 0.0972]], "relaxed_in": "r²SCAN", "starting_structure": "a calculated one from the Materials Project"}, "values": {"largest_longitudinal_e_C_per_m2": 0.69, "largest_longitudinal_d_pC_per_N": 2.5, "largest_shear_d_pC_per_N": 2.5, "size_of_hydrostatic_d_pC_per_N": 1.4, "largest_longitudinal_g_mV_m_per_N": 23.1, "largest_thickness_coupling_k2_percent": 1.4, "largest_shear_thickness_coupling_k2_percent": 0.8, "largest_clamped_film_e31f_C_per_m2": 0.33, "largest_harvesting_figure_GPa": 0.96, "e_C_per_m2": {"e15": 0.09, "e31": 0.05, "e33": -0.69}, "d_pC_per_N": {"d15": 0.8, "d31": 0.5, "d33": -2.5}, "elastic_constants_GPa": {"C11": 414, "C12": 166, "C13": 103, "C33": 322, "C44": 110}}, "ground_state": {"method": "r²SCAN", "program": "dft", "energy_above_hull_meV_per_atom": 0, "magnetic_order": "none"}, "notes_on_the_results": {"notes": ["The longitudinal e is largest in size along c, at −0.69 C/m². Of that, −0.05 comes from the electrons with the atoms held, and −0.64 from the atoms' shifts, to which the vibration at 235 cm⁻¹ (63% Al and 34% O, by kinetic energy) gives −0.71.", "A plate's most nearly longitudinal thickness vibration has a coupling k² of up to 1.4%, with the plate's normal along c. Along it, the static permittivity with the cell held is 12.0, and the stiffness against stretching is 322 GPa. A shear thickness vibration's k² is up to 0.8%, with the normal along any direction 33° from c. Its motion is along (x, y, z) = (0.81, 0.00, −0.59) if the normal lies between x and z, with an e of 0.33 C/m² in size and a stiffness at zero field of 128 GPa. The static permittivity along that normal is 12.2.", "In a film that its substrate holds in the plane, the transverse coefficient e₃₁,f, which is the charge on its faces for a stretch in the plane, is up to 0.33 C/m² in size, with the film's normal along any direction 58° from c. With that normal, e₃₁,f is −0.33 C/m² for a stretch along (x, y, z) = (−0.52, 0.00, 0.85) if the normal lies between x and z, against +0.01 for one across that. Of the −0.33, −0.02 comes from the electrons with the atoms held, and −0.31 from the atoms' shifts, to which the vibration at 235 cm⁻¹ (63% Al and 34% O, by kinetic energy) gives −0.24. The harvesting figure e₃₁,f²/ε is up to 0.96 GPa, with the normal along any direction 58° from c, where the film's relative permittivity is 12.5.", "In size, the largest longitudinal d is 2.5 pC/N, along c. The largest voltage coefficient g of a plate with electrodes on its faces, which is d over the free crystal's permittivity, both along its normal, is 23.1 mV m/N, along c. The largest shear coefficient of any cut is 2.5 pC/N in size, with the field along any direction 33° from c, and the shear in a plane that contains the field. The hydrostatic coefficient, which is the polarisation that an equal pressure on all sides gives, is 1.4 pC/N in size. For a field along the polar axis, in whichever sense gives the larger result, the least of the three principal strain coefficients is −0.5 pC/N. That is no further from zero than its error of 0.8 pC/N, so its sign isn't settled."]}, "run_times": {"this_property": ["r²SCAN DFPT Γ-point phonons, permittivity and Born charges with their ground state (64 atoms, 16 k-points, further k-points of its own for the field's response): 4.4 min on 16 vCPUs (Intel Xeon).", "r²SCAN single point with Berry-phase polarisation, 5 runs (64 atoms, 50 k-points): 20 s to 1.9 min each on 16 vCPUs (Intel Xeon), summing to 4.3 min.", "Together these used 2.3 vCPU-hours."]}}